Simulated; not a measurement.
{"formula": "Na2LaPrS4", "space_group": "P2/m", "property": "effective masses", "method": {"name": "r²SCAN+rVV10 without spin–orbit coupling or phonons, as the bare bands' conductivity masses, averaged over each edge's carriers at 300 K", "program": "Our DFT code and BoltzTraP2 26.3.1", "known_error": "We have no test with 4f electrons in the core, and in our tests against HSE06 with spin–orbit coupling, r²SCAN's mean masses were 8% off for the electrons of 12 semiconductors and 13% off for the holes of nine, which were mostly too light."}, "notes": ["A carrier's mass is the harmonic mean over directions.", "The distance to the next band is the least at one k-point, among the states within 0.1 eV of the edge.", "Real 4f levels, which are left out, can lie within the gap, and then take the place of a band edge.", "Coordinates of k are in the reciprocal axes of the conventional cell.", "The remaining notes are on the crystal's structure and ground state.", "Pr is calculated as trivalent, with its 4f electrons held in the core, so their moment and levels are left out. Its PAW file is pslibrary's, regenerated with an added f projector that was set by agreement with VASP.", "The gap in r²SCAN+rVV10 is usually too narrow, but the 4f levels that are left out, above all Pr's and Tb's, can really lie inside a wide gap, and make the real one narrower still."], "values": {"electron_mass_mₑ": 0.62, "electron_masses_by_direction_mₑ": {"at 18° from c": 0.59, "along b": 0.6, "at 18° from the normal to the bc plane": 0.69}, "electron_density_of_states_mass_mₑ": 0.96, "effective_density_of_conduction_states_at_300_K_per_cm3": 2.4e+19, "conduction_bottom_at": "zone-boundary point k = (0.5, 0.5, −0.5)", "distance_to_the_next_conduction_band_eV": 0.04, "hole_mass_mₑ": 1.6, "hole_masses_by_direction_mₑ": {"normal to the bc plane": 0.92, "along c": 2.5, "along b": 2.5}, "hole_density_of_states_mass_mₑ": 4.5, "effective_density_of_valence_states_at_300_K_per_cm3": 2.4e+20, "valence_top_at": "near k = (0.04, 0.07, −0.17)", "distance_to_the_next_valence_band_eV": 0.0}, "structure": {"cell": {"a": 7.001, "b": 4.175, "c": 7.231, "beta": 110.12}, "sites": [["Na", "1a", 0, 0, 0], ["Na", "1f", 0, 0.5, 0.5], ["La", "1e", 0.5, 0.5, 0], ["Pr", "1g", 0.5, 0, 0.5], ["S", "2m", 0.2606, 0, 0.7517], ["S", "2n", 0.2608, 0.5, 0.2555]], "relaxed_in": "r²SCAN+rVV10", "starting_structure": "a calculated one from the Alexandria database"}, "ground_state": {"method": "r²SCAN+rVV10", "program": "our DFT code", "energy_above_hull_meV_per_atom": 0, "magnetic_order_without_4f_moments": "none"}, "run_times": {"this_property": ["Our DFT code, r²SCAN+rVV10 single point with band energies, 2 runs (8 atoms, 48 k-points): 6 s (bands at 1 k-point) and 9 s (bands at 78 k-points) on 4 vCPUs (Intel Xeon).", "Our DFT code, r²SCAN+rVV10 single point with band energies, 4 runs (8 atoms, 48 k-points): from 9 s to 28 s (both of those: bands at 320 k-points) on 16 vCPUs (Intel Xeon), summing to 57 s.", "BoltzTraP2, band interpolation and Boltzmann transport (8 atoms, 6 bands, 593 irreducible k-points): 5 s on 4 vCPUs (AMD EPYC).", "Together these used 17 vCPU-minutes."]}}